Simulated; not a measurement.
{"formula": "WO3", "space_group": "P4/nmm", "property": "infrared spectrum", "method": {"name": "r²SCAN, from the harmonic vibrations at Γ and the Born charges", "program": "dft", "known_error": "In our tests of r²SCAN on 200 measured infrared and Raman lines of 41 crystals, half of the frequencies were within 1.6% and nine in ten within 7%, soft ones worst, but no intensity was compared with a measurement."}, "notes": ["The lines are at their harmonic, transverse frequencies, and a negative one is imaginary. Stability away from Γ wasn't calculated. Only some are described one by one, mostly the strongest. Intensities are areas, averaged over directions and for a mole of the formula as it's written. A relative one has the largest as 100, and is null where symmetry forbids the line. Brackets give the direction of the field that is absorbed. Only the main shares of the kinetic energy are given. A line with no motion named may still stretch bonds.", "The values leave out spin–orbit coupling.", "The remaining notes are on the crystal's structure and ground state.", "A real form can lie above another if it is made at high pressure or temperature. DFT can also misrank two forms, as r²SCAN puts rutile above anatase, and hcp Co above bcc."], "caution": "Some of these results are doubtful; see the notes after them.", "structure": {"origin_choice": 2, "cell": {"a": 5.301, "c": 3.969}, "sites": [["W", "2c", 0.25, 0.25, 0.0699], ["O", "2c", 0.25, 0.25, 0.5082], ["O", "4d", 0, 0, 0]], "relaxed_in": "r²SCAN", "starting_structure": "a calculated one from the Materials Project"}, "values": {"infrared_active_lines": 7, "strongest_line_cm-1": null, "as_calculated_for_the_unstable_structure": {"strongest_line_cm-1": null, "its_intensity_km_per_mol": null, "total_intensity_km_per_mol": 12370, "highest_polar_longitudinal_frequency_cm-1": 1056, "lines": [{"frequency_cm-1": -167, "symmetry": "Eu (⊥ c)", "relative_intensity": 100, "raman_active": false, "kinetic_energy": "O 81%, W 19%", "motion": "stretches W–O"}, {"frequency_cm-1": -69, "symmetry": "A1u", "relative_intensity": null, "raman_active": false, "kinetic_energy": "O 100%"}, {"frequency_cm-1": 342, "symmetry": "A2u (∥ c)", "relative_intensity": 4, "raman_active": false, "kinetic_energy": "O 85%, W 15%"}, {"frequency_cm-1": 598, "symmetry": "Eu (⊥ c)", "relative_intensity": 67, "raman_active": false, "kinetic_energy": "O 100%", "motion": "stretches W–O"}, {"frequency_cm-1": 829, "symmetry": "A2u (∥ c)", "relative_intensity": 23, "raman_active": false, "kinetic_energy": "O 95%", "motion": "stretches W–O"}, {"frequency_cm-1": 1054, "symmetry": "A2u (∥ c)", "relative_intensity": 0, "raman_active": false, "kinetic_energy": "O 100%", "motion": "stretches W–O"}], "all_absorbing_lines_cm-1": [-167, 250, 320, 342, 598, 829, 1054], "their_relative_intensities": [100, 0, 1, 4, 67, 23, 0]}}, "ground_state": {"method": "r²SCAN", "program": "dft", "energy_above_hull_meV_per_atom": 10, "magnetic_order": "none"}, "notes_on_the_results": {"notes": ["By symmetry, the optical modes are 2A1g + 2Eg, seen in Raman spectra alone; 3A2u + 4Eu, seen in infrared spectra alone; and A1u + 2B1u + B2u, seen in neither.", "The mode at 167i cm⁻¹ would give the strongest line if its frequency were real. No line or strength counts as a value, since the structure is unstable.", "The Born charges, as means over directions and each element's atoms, are 9.74 for W and −3.25 for O.", "An imaginary frequency means that in r²SCAN the crystal would distort along that vibration. Moving the atoms along the vibration at 167i cm⁻¹ would lower the space group to Aem2 or Pmn2_1, or further, depending on how its components are combined.", "The remaining notes are on the crystal's structure and ground state.", "The crystal lies 10 meV per atom above another structure of this formula, a measured one (COD 2106293) in space group P-1.", "At its size, the gap in r²SCAN is typically 20 to 40% too narrow, by our tests, and can be under half the real one."]}, "run_times": {"this_property": ["r²SCAN DFPT Γ-point phonons, permittivity and Born charges with their ground state (8 atoms, 200 k-points, 800-point k-mesh for the field's response in a reduced basis): 1.9 min on 16 vCPUs (AMD EPYC)."]}}